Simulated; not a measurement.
{"formula": "Ag6MnF12", "space_group": "R-3", "property": "band gap", "method": {"name": "HSE06, without phonons or spin–orbit coupling", "program": "dft", "known_error": "In our tests HSE06 and r²SCAN disagreed on which magnets are half-metals, as on Co₂MnSi and Co₂FeSi, and we have no test of one spin's gap against measurement."}, "notes": ["HSE06 exaggerates a metal's splitting of the spins, and can make a half-metal of one that really has no such gap, or no moments.", "The calculation keeps the crystal's symmetry, so it could miss a gap that needs orbitals or charges to order, or atoms to pair.", "The remaining notes are on the crystal's structure and ground state.", "r²SCAN+U can choose the wrong magnetic order, or give one to a crystal that really has none."], "caution": "The crystal's structure or ground state is in some doubt; see the notes after the results.", "structure": {"cell": {"a": 10.016, "c": 9.534}, "sites": [["Ag", "18f", 0.0436, 0.2476, 0.6531], ["Mn", "3a", 0, 0, 0], ["F", "18f", 0.0224, 0.2342, 0.4001], ["F", "18f", 0.0562, 0.1707, 0.8917]], "relaxed_in": "r²SCAN+U (U = 1.7 eV on Mn)", "starting_structure": "a calculated one from the Alexandria database"}, "values": {"band_gap_eV": 0.0, "gap_of_one_spin_eV": 3.63, "sizes_of_the_largest_moments_within_atomic_spheres_μB": {"Mn": 2.62, "Ag": 0.23}}, "ground_state": {"method": "r²SCAN+U", "program": "dft", "energy_above_hull_meV_per_atom": 7, "band_gap_eV": 0.0, "magnetic_order": "ferromagnetic"}, "notes_on_the_results": {"notes": ["It is a half-metal in HSE06: the minority spin has a gap of 3.63 eV, with the Fermi level about 1.0 eV above the gap's lower edge.", "In r²SCAN+U it is a half-metal too.", "The remaining notes are on the crystal's structure and ground state.", "The ground state's Fermi level lies about 0.3 eV below a gap of about 0.9 eV, with 2 holes between them for every 19 atoms.", "The crystal comes out as a metal with its U, which suits insulators: a U favours moments, and an order of charges or orbitals that would open a gap can be missed."]}, "run_times": {"this_property": ["HSE06 single point with band energies (19 atoms, 4×4×4 k-mesh, bands at 6 k-points, spin-polarised): 7.5 min on 16 vCPUs (AMD EPYC).", "HSE06 single point with band energies (19 atoms, 4×4×4 k-mesh, bands at 6 k-points, spin-polarised): 3.7 min on 32 vCPUs (AMD EPYC).", "PBEsol+U single point, 6 runs (19 atoms, 3×3×3 k-mesh, spin-polarised): 7 to 20 s each on 4 vCPUs (AMD EPYC), summing to 91 s.", "PBEsol+U search for the lowest filling of the orbitals (19 atoms, 3×3×3 k-mesh, spin-polarised, light settings): 12 s on 4 vCPUs (AMD EPYC).", "Together these used 4.1 vCPU-hours."]}}